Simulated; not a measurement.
{"formula": "HfNbCr", "space_group": "Imma", "property": "relaxed structure and formation energy", "method": {"name": "r²SCAN", "program": "dft", "known_error": "On magnetic metals in our tests, it missed measured formation enthalpies by 0.08 eV per atom and volumes by 2% on average. Its competing phases and elements may have used any of our builds. Put on one zero, their energies agreed within 0.13 meV per atom in nine of ten, but about one magnetic run in fifty ended in another state."}, "notes": ["A learned potential took the relaxation's first steps, and DFT finished it. No distortion of lower symmetry was looked for, except any that an order of spins or orbitals brings, so the crystal may be unstable against one.", "The values with spin–orbit coupling rest on a further run, with no atom moved and the spins started along c. All the others leave it out.", "The hull is built from a list of measured and predicted phases of these elements, in the same method. Most of those were relaxed by a learned potential and then loosely by DFT, which in a few left the potential's cell as it was.", "In our tests the cohesive energies of 22 transition metals missed by 0.4 eV per atom on average, and a compound carries its elements' errors in proportion.", "The states at the Fermi level are averaged over about 0.1 eV.", "Our list of phases has no other structure of this formula, so none was compared.", "r²SCAN puts the magnetic metals Cr, Fe and Co too low in energy beside many of their compounds, so one that has been made can seem unstable, most of all where that element is among its competing phases. In our tests, the formation energies of CoSb, Co₂P, Zr₂Co, HfCo₂, FeGe, FeSi and Cr₃Si lay about 0.1 to 0.2 eV per atom above measured ones, but those of Pt's alloys with Cr or Fe (CrPt₃, FePt, FePt₃ and Fe₃Pt) lay about as far below.", "r²SCAN can give a metal moments that are too large, or that the real one lacks, and can choose the wrong order."], "structure": {"cell": {"a": 5.303, "b": 5.42, "c": 7.487}, "sites": [["Hf", "4e", 0, 0.25, 0.6221], ["Nb", "4a", 0, 0, 0], ["Cr", "4c", 0.25, 0.25, 0.25]], "relaxed_in": "r²SCAN", "before_relaxation": {"source": "a calculated one from the Alexandria database", "space_group": "Imma", "cell": {"a": 5.224, "b": 5.477, "c": 7.328}, "sites": [["Hf", "4e", 0, 0.25, 0.6203], ["Nb", "4a", 0, 0, 0], ["Cr", "4c", 0.25, 0.25, 0.25]]}}, "values": {"formation_energy_eV_per_atom": 0.077, "energy_above_hull_meV_per_atom": 77, "cohesive_energy_eV_per_atom": 5.35, "band_gap_eV": 0.0, "states_at_fermi_level_per_eV_per_atom": 0.84, "unenhanced_sommerfeld_coefficient_mJ_per_K2_per_mol_of_atoms": 1.98, "density_g_per_cm3": 9.98, "volume_Å3_per_atom": 17.93, "magnetic_order": "antiferromagnetic", "kind_of_order_is_decided_in_this_method": true, "net_moment_μB_per_formula_unit": 0.0, "formation_energy_with_spin_orbit_eV_per_atom": 0.074, "band_gap_with_spin_orbit_eV": 0.0, "states_at_fermi_level_with_spin_orbit_per_eV_per_atom": 0.84, "dimensions_of_bonding": 3, "is_polar": false, "nearest_neighbours_Å": {"Cr–Cr": 2.65, "Nb–Cr": 2.66, "Hf–Cr": 3.09}, "neighbours": {"Hf": "6 Cr (2 at 3.09 and 4 at 3.17 Å), 6 Nb (4 at 3.11 and 2 at 3.14 Å) and 4 Hf at 3.27 Å", "Nb": "4 Cr at 2.66 Å, 2 Nb at 2.71 Å and 6 Hf (4 at 3.11 and 2 at 3.14 Å) [icosahedron]", "Cr": "2 Cr at 2.65 Å, 4 Nb at 2.66 Å and 6 Hf (2 at 3.09 and 4 at 3.17 Å) [icosahedron]"}, "lowest_mixture_of_other_formulas": [{"formula": "Cr", "share_of_atoms": 0.333}, {"formula": "Hf", "share_of_atoms": 0.333}, {"formula": "Nb", "share_of_atoms": 0.333}], "energy_above_that_mixture_meV_per_atom": 77}, "notes_on_the_results": {"notes": ["The formation energy is relative to hcp Hf, bcc Nb and antiferromagnetic bcc Cr."]}, "run_times": {"relaxation_and_ground_state": ["The learned potential PET-OMat, first guess at the structure, which DFT may not use (6 atoms): 7 s on 4 vCPUs (Intel Xeon).", "r²SCAN single point, 10 runs (6 atoms): from 10 s (108 k-points, spin-polarised) to 32 s (432 k-points, spin-polarised, light settings) on 4 vCPUs, summing to 3.4 min.", "r²SCAN single point, 20 runs (spin-polarised): from 12 s (12 atoms, 216 k-points, light settings) to 5.6 min (24 atoms, 256 k-points) on 16 vCPUs, summing to 15 min.", "r²SCAN relaxation, 8 runs (spin-polarised): from 19 s (6 atoms, 7×7×7 k-mesh, 7 steps) to 2.8 min (12 atoms, 192 k-points, 8 steps) on 16 vCPUs, summing to 7.9 min.", "r²SCAN single point, 3 runs (6 atoms, spin-polarised, light settings): from 38 s (7×7×7 k-mesh) to 43 s (432 k-points) on 4 vCPUs (Intel Xeon), summing to 2.0 min.", "r²SCAN single point with band energies (12 atoms, 512 k-points, bands at 205 k-points, spin-polarised): 72 s on 16 vCPUs (Intel Xeon).", "r²SCAN single point with density of states (12 atoms, 96 k-points, 768-point k-mesh for the density of states, spin-polarised): 29 s on 16 vCPUs (AMD EPYC).", "r²SCAN+SOC single point with density of states (12 atoms, 96 k-points, 768-point k-mesh for the density of states): 3.4 min on 16 vCPUs (Intel Xeon).", "Together these used 7.9 vCPU-hours."]}}